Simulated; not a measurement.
{"formula": "Sr8CuW3O18", "space_group": "P-1", "property": "magnetic ground state among collinear orders", "method": {"name": "r²SCAN+U (U = 3 eV on Cu and 3 eV on W)", "program": "dft", "known_error": "It can choose the wrong order, or give one to a crystal that really has none, and on three antiferromagnets of divalent Cu in our tests, r²SCAN with a U made the strongest coupling 1.3 to 1.9 times the measured one. Its competing phases and elements may have used any of our builds. Put on one zero, their energies agreed within 0.13 meV per atom in nine of ten, but about one magnetic run in fifty ended in another state."}, "notes": ["The moments are spins alone, and a site's is that within a sphere whose radius is about 0.4 of its atom's shortest bond.", "A label such as O7 counts that element's sites, in the structure's order.", "The values with spin–orbit coupling rest on a further run, with no atom moved and the spins started along c. All the others leave it out.", "In our tests on ten oxides and oxychlorides of divalent Cu, the gap in r²SCAN with a U missed measured ones by 0.4 eV on average, and was from 1.0 too narrow to 0.4 too wide."], "caution": "Some of these results are doubtful; see the notes after them.", "values": {"magnetic_order": "ferromagnetic", "kind_of_order_is_decided_in_this_method": false, "net_moment_μB_per_formula_unit": 1.0, "magnetisation_T": 0.027, "site_moments_μB": {"Cu": 0.71, "O7": 0.06, "O13": 0.06, "O14": 0.06, "O15": 0.07}, "with_spin_orbit": {"sizes_of_spin_moments_μB": {"Cu": 0.7}, "net_spin_moment_μB_per_formula_unit": 1.0}, "without_it_on_the_same_k_points": {"sizes_of_spin_moments_μB": {"Cu": 0.71}, "net_spin_moment_μB_per_formula_unit": 1.0}, "list_of_orders": [{"order": "spins opposed in all of the Cu–Cu pairs at 5.66 Å, all at 9.97 Å and none at 10.23 Å", "energy_meV_per_magnetic_atom": -0.1}, {"order": "spins opposed in all of the Cu–Cu pairs at 5.66 Å, none at 9.97 Å and all at 10.23 Å", "energy_meV_per_magnetic_atom": -0.1}, {"order": "spins opposed in all of the Cu–Cu pairs at 5.66 Å, none at 9.97 Å and none at 10.23 Å", "energy_meV_per_magnetic_atom": -0.1}, {"order": "spins opposed in all of the Cu–Cu pairs at 5.66 Å, all at 9.97 Å and all at 10.23 Å", "energy_meV_per_magnetic_atom": -0.1}, {"order": "parallel spins", "energy_meV_per_magnetic_atom": 0}]}, "structure": {"cell": {"a": 5.837, "b": 10.235, "c": 15.214, "alpha": 72.52, "beta": 80.49, "gamma": 89.22}, "sites": [["Sr", "1a", 0, 0, 0], ["Sr", "1e", 0.5, 0.5, 0], ["Sr", "2i", 0.0151, 0.3497, 0.9238], ["Sr", "2i", 0.1308, 0.1435, 0.729], ["Sr", "2i", 0.1617, 0.5037, 0.6611], ["Sr", "2i", 0.1984, 0.8878, 0.5883], ["Sr", "2i", 0.2779, 0.6905, 0.4092], ["Sr", "2i", 0.3904, 0.3694, 0.2455], ["Sr", "2i", 0.4731, 0.0953, 0.1096], ["Cu", "2i", 0.3512, 0.0082, 0.3305], ["W", "2i", 0.0573, 0.7543, 0.8329], ["W", "2i", 0.2718, 0.2356, 0.493], ["W", "2i", 0.4295, 0.7493, 0.1732], ["O", "2i", 0.0018, 0.8825, 0.4446], ["O", "2i", 0.0946, 0.1733, 0.0698], ["O", "2i", 0.1286, 0.6587, 0.2229], ["O", "2i", 0.1318, 0.3446, 0.3963], ["O", "2i", 0.145, 0.4115, 0.1125], ["O", "2i", 0.1568, 0.3474, 0.5697], ["O", "2i", 0.1822, 0.1592, 0.2436], ["O", "2i", 0.1982, 0.6724, 0.7416], ["O", "2i", 0.2579, 0.9087, 0.773], ["O", "2i", 0.2802, 0.6812, 0.913], ["O", "2i", 0.2925, 0.1371, 0.8721], ["O", "2i", 0.3032, 0.8563, 0.0658], ["O", "2i", 0.314, 0.8841, 0.2486], ["O", "2i", 0.3626, 0.1159, 0.4171], ["O", "2i", 0.4326, 0.1201, 0.5966], ["O", "2i", 0.4352, 0.6699, 0.5505], ["O", "2i", 0.4526, 0.3495, 0.7178], ["O", "2i", 0.4563, 0.3844, 0.8824]], "relaxed_in": "r²SCAN+U (U = 3 eV on Cu and 3 eV on W)", "starting_structure": "a calculated one from the Materials Project"}, "ground_state": {"method": "r²SCAN+U", "program": "dft", "energy_above_hull_meV_per_atom": 31}, "notes_on_the_results": {"notes": ["By their coarse meshes of k-points, the list's energies can be several meV off.", "The lowest orders that were compared lie within 1 meV per magnetic atom of each other, so in this method the crystal would order only below about 10 K, if at all, unless other pairs of spins couple more strongly.", "The crystal's relaxation began in space group P1 with 60 atoms in the primitive cell, and ended within 0.03 Å of the higher symmetry of space group P-1.", "The magnetic order is undecided, since the lowest states are too close to rank with confidence. One of them has opposed spins and no net moment, and the values are for another.", "No state is clearly lower than this one, of those found from 17 collinear starts. The list's distances and energies, per Cu, are from rougher runs with fewer k-points, on the structure relaxed from parallel spins. With the two compared states relaxed and with the full k-points, the best other state lies 0.1 meV per Cu lower. That is so slight that parallel spins are shown by convention. The gap depends on the order: in r²SCAN+U and on the same k-points, another state, with opposed spins and no net moment, has a gap that is 0.07 eV wider. The list leaves out further states, from 0.0 up.", "The electrons with a U may settle in several states, and this is the lowest that a search found in this cell."]}}